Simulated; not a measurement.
{"formula": "Rb2Ni2ZrSe4", "space_group": "P-1", "property": "relaxed structure and formation energy", "method": {"name": "r²SCAN", "program": "dft", "known_error": "On magnetic metals in our tests, it missed measured formation enthalpies by 0.08 eV per atom and volumes by 2% on average. Its competing phases and elements may have used any of our builds. Put on one zero, their energies agreed within 0.13 meV per atom in nine of ten, but about one magnetic run in fifty ended in another state."}, "notes": ["A learned potential took the relaxation's first steps, and DFT finished it. No distortion of lower symmetry was looked for, except any that an order of spins or orbitals brings, so the crystal may be unstable against one.", "The hull is built from a list of measured and predicted phases of these elements, in the same method. Most of those were relaxed by a learned potential and then loosely by DFT, which in a few left the potential's cell as it was.", "In our tests the cohesive energies of 22 transition metals missed by 0.4 eV per atom on average, and a compound carries its elements' errors in proportion.", "A label such as Se1 counts that element's sites, in the structure's order.", "Our list of phases has no other structure of this formula, so none was compared.", "r²SCAN can give a metal moments that are too large, or that the real one lacks, and can choose the wrong order."], "caution": "Some of these results are doubtful; see the notes after them.", "structure": {"cell": {"a": 3.909, "b": 7.508, "c": 8.096, "alpha": 107.62, "beta": 90.52, "gamma": 104.92}, "sites": [["Rb", "2i", 0.1395, 0.2676, 0.5571], ["Ni", "2i", 0.3509, 0.6233, 0.0083], ["Zr", "1a", 0, 0, 0], ["Se", "2i", 0.1723, 0.3894, 0.1718], ["Se", "2i", 0.4767, 0.9536, 0.2177]], "relaxed_in": "r²SCAN", "before_relaxation": {"source": "a calculated one from the Alexandria database", "space_group": "C2/m", "cell": {"a": 14.316, "b": 3.885, "c": 8.2, "beta": 107.14}, "sites": [["Rb", "4i", 0.1351, 0, 0.5572], ["Ni", "4i", 0.3203, 0, 0.01], ["Zr", "2a", 0, 0, 0], ["Se", "4i", 0.1982, 0, 0.1645], ["Se", "4i", 0.4799, 0, 0.223]]}}, "values": {"formation_energy_eV_per_atom": -1.098, "energy_above_hull_meV_per_atom": 55, "cohesive_energy_eV_per_atom": 4.05, "band_gap_eV": 0.0, "states_at_fermi_level_per_eV_per_atom": 0.05, "unenhanced_sommerfeld_coefficient_mJ_per_K2_per_mol_of_atoms": 0.11, "density_g_per_cm3": 5.3, "volume_Å3_per_atom": 24.2, "magnetic_order": "antiferromagnetic", "kind_of_order_is_decided_in_this_method": true, "net_moment_μB_per_formula_unit": 0.0, "dimensions_of_bonding": 3, "is_polar": false, "nearest_neighbours_Å": {"Ni–Se": 2.38, "Zr–Se": 2.71, "Rb–Se": 3.34}, "neighbours": {"Rb": "7 Se at 3.34 to 3.55 Å", "Ni": "4 Se (1 at 2.38 and 3 at 2.47 Å) and 2 Ni at 2.40 and 2.86 Å [NiSe₄ tetrahedron, angles 102 to 121°]", "Zr": "6 Se (2 at 2.71, 2 at 2.73 and 2 at 2.74 Å) [ZrSe₆ octahedron]", "Se1": "3 Ni (1 at 2.38 and 2 at 2.47 Å), 1 Zr at 2.73 Å and 3 Rb (1 at 3.34, 1 at 3.40 and 1 at 3.50 Å)", "Se2": "1 Ni at 2.47 Å, 2 Zr at 2.71 and 2.74 Å and 4 Rb (1 at 3.38, 1 at 3.43 and 2 at 3.55 Å)"}, "shortest_distances_of_other_pairs_Å": {"Ni–Zr": 3.3, "Rb–Rb": 3.7, "Rb–Ni": 3.75, "Zr–Zr": 3.91}, "lowest_mixture_of_other_formulas": [{"formula": "Rb2ZrSe3", "space_group": "Cmcm", "share_of_atoms": 0.333, "formation_energy_eV_per_atom": -1.599, "structure_is_by_analogy": true}, {"formula": "RbNiZrSe3", "space_group": "P-1", "share_of_atoms": 0.333, "formation_energy_eV_per_atom": -1.291, "structure_is_from": "OQMD"}, {"formula": "Rb2Ni3Se4", "space_group": "Fddd", "share_of_atoms": 0.25, "formation_energy_eV_per_atom": -0.758, "structure_is_from": "the Materials Project"}, {"formula": "Ni", "share_of_atoms": 0.083}], "energy_above_that_mixture_meV_per_atom": 55}, "notes_on_the_results": {"notes": ["The states at the Fermi level are averaged over about 0.1 eV. Its bands overlap so little that this average may be what gives it most of them, so they and the Sommerfeld coefficient are only rough.", "The crystal's relaxation began in space group C2/m with 9 atoms in the primitive cell, and didn't keep that symmetry.", "Through its 4 Se, Ni shares edges with 2 Ni and 2 Zr, and corners with 2 Ni (Ni–Se–Ni 108°) and 1 Zr. Through its 6 Se, Zr shares edges with 4 Ni and 2 Zr, and corners with 2 Ni. That count leaves out Rb.", "The formation energy is relative to bcc Rb, ferromagnetic fcc Ni, ω-Zr (lower in r²SCAN than its usual form) and trigonal Se.", "Against the structure on which the magnetic orders were first compared, the lowest one's relaxation shifts atoms by up to 0.15 Å.", "Any gap is under 0.05 eV, as the valence and conduction bands touch or nearly do. They are at most 0.01 eV apart.", "Its bands, in r²SCAN, touch or overlap only slightly, and that functional can close a real gap."]}, "run_times": {"relaxation_and_ground_state": ["The learned potential PET-OMat, first guess at the structure, which DFT may not use (9 atoms): 11 s on 4 vCPUs (Intel Xeon).", "r²SCAN single point, 2 runs (9 atoms): 34 s (60 k-points, spin-polarised) and 35 s (225 k-points, light settings) on 4 vCPUs (Intel Xeon).", "r²SCAN single point, 23 runs (spin-polarised): from 12 s (9 atoms, 225 k-points, light settings) to 4.1 min (18 atoms, 240 k-points) on 16 vCPUs (Intel Xeon), summing to 23 min.", "r²SCAN relaxation, 4 runs (spin-polarised): from 45 s (9 atoms, 200 k-points, 7 steps) to 2.3 min (18 atoms, 100 k-points, 6 steps) on 16 vCPUs (Intel Xeon), summing to 7.3 min.", "r²SCAN single point, 2 runs (18 atoms, spin-polarised, light settings): 27 s (120 k-points) and 14 min (144 k-points) on 16 vCPUs (Intel Xeon).", "r²SCAN single point with band energies, 2 runs (18 atoms, 240 k-points, spin-polarised): 3.8 min (bands at 7 k-points) and 4.8 min (bands at 301 k-points) on 16 vCPUs (Intel Xeon).", "Together these used 14 vCPU-hours."]}}